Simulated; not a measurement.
{"formula": "MgPtZn", "space_group": "Amm2", "property": "orbital make-up of the electronic states", "method": {"name": "r²SCAN, with Löwdin's projections of the states", "program": "our DFT code", "known_error": "In our tests on 61 crystals, our DFT code and VASP agreed within 0.05 eV on a centre and 1 point on a share nine times in ten, but another choice of orbitals often changes a share by 10 to 60% of itself, and typically moves a centre by 0.1 eV, or by 0.3 for an early metal's d and 0.7 for a metal's p."}, "notes": ["Our DFT code projects the states on free atoms' orbitals, made orthogonal by Löwdin's method, and our own script averages over energy, so counts and shares are approximate.", "A shell's centre is the mean energy of the middle 80% of its filled states, over all its element's atoms, and its marks are the means around their 10% and 90% points. Its count includes its share of the bonds, so a formally empty shell has one too.", "In our tests against measurement (in arXiv:1505.05245 and arXiv:2007.11150), r²SCAN put the d states of Zn and Cd 1.6 to 3.2 eV too high.", "Energies are from the Fermi level, and states are counted down to −12 eV, or −17 for Zn 3d. A shell may have gaps between its marks, so its centre is a mean and needn't be a level. Weight in a distant band can pull a mark far out, and the centre too.", "Densities of states are of both spins, and are converged to about 5%, except beside narrow peaks and in dips. Those at the Fermi level are averaged over about 0.1 eV, so beside a steep edge they take in its tail.", "These states are calculated without spin–orbit coupling, which would split Pt 5d."], "caution": "Some of these results are doubtful; see the notes after them.", "values": {"filled_shells": {"Pt 5d": {"electrons_per_atom": 9.4, "centre_eV": -3.39, "lower_mark_eV": -5.2, "upper_mark_eV": -2.1}, "Zn 3d": {"electrons_per_atom": 10.0, "centre_eV": -7.57, "lower_mark_eV": -7.8, "upper_mark_eV": -7.1}}, "states_at_the_fermi_level_per_eV_per_atom": 0.24, "mean_states_per_eV_per_atom_in_ranges_from_the_fermi_level": {"−1.5 to 0 eV": 0.3, "−0.3 to 0 eV": 0.25, "0 to 0.3 eV": 0.22, "0 to 1.5 eV": 0.24}, "shares_at_the_fermi_level_percent": {"Pt 5d": 19, "Zn 3d": 1, "the rest": 80}, "states_at_the_fermi_level_per_eV_per_atom_of_its_element": {"Pt 5d": 0.14, "Zn 3d": 0.006}}, "structure": {"cell": {"a": 4.07, "b": 3.627, "c": 12.377}, "sites": [["Mg", "2a", 0, 0, 0], ["Mg", "2b", 0.5, 0, 0.1826], ["Pt", "2a", 0, 0, 0.33], ["Pt", "2b", 0.5, 0, 0.5193], ["Zn", "2a", 0, 0, 0.6732], ["Zn", "2b", 0.5, 0, 0.8563]], "relaxed_in": "r²SCAN", "starting_structure": "a calculated one from the Open Quantum Materials Database"}, "ground_state": {"method": "r²SCAN", "program": "our DFT code", "energy_above_hull_meV_per_atom": 49, "magnetic_order": "none"}, "notes_on_the_results": {"notes": ["Within 1.5 eV of the Fermi level the density of states, per eV and atom and averaged over about 0.1 eV, is highest (0.35) at −1.25 eV. Within 1.5 eV of the Fermi level it is lowest (0.22) at +0.25 eV.", "The rest of the states lies in shells that aren't named, such as most elements' outer s, or in no orbital, as between the atoms. At the Fermi level it is so large that the named shells are a poor description. Most metals' empty p shells aren't projected on, so their neighbours' counts and shares take in part of that weight.", "The remaining notes are on the crystal's structure and ground state.", "The crystal lies 49 meV per atom above another structure of this formula, one built by analogy with a form of MgCoZn, in space group Imma."]}, "run_times": {"this_property": ["Our DFT code, r²SCAN single point with density of states (6 atoms, 900 k-points, 5,776-point k-mesh for the density of states): 18 s on 16 vCPUs (AMD EPYC)."]}}